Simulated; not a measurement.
{"formula": "Hg3O2Cl2", "space_group": "P2_1/c", "property": "effective masses", "method": {"name": "r²SCAN without spin–orbit coupling or phonons, as the bare bands' conductivity masses, averaged over each edge's carriers at 300 K", "program": "The DFT code and BoltzTraP2 26.3.1"}, "notes": ["A carrier's mass is the harmonic mean over directions.", "The distance to the next band is the least at one k-point, among the states within 0.1 eV of the edge.", "Spin–orbit coupling on its heavy atoms can change the masses markedly.", "Coordinates of k are in the reciprocal axes of the conventional cell."], "caution": "Some of these results are doubtful; see the notes after them.", "values": {"electron_mass_mₑ": 0.28, "electron_masses_by_direction_mₑ": {"at 7° from a": 0.21, "along b": 0.29, "at 7° from the normal to the ab plane": 0.38}, "electron_density_of_states_mass_mₑ": 0.29, "effective_density_of_conduction_states_at_300_K_per_cm3": 3.9e+18, "conduction_bottom_at": "Γ", "distance_to_the_next_conduction_band_eV": 2.73, "hole_mass_mₑ": 1.8, "hole_masses_by_direction_mₑ": {"at 10° from c": 1.3, "along b": 1.5, "at 10° from the normal to the bc plane": 4.3}, "hole_density_of_states_mass_mₑ": 3.9, "effective_density_of_valence_states_at_300_K_per_cm3": 2e+20, "valence_top_at": "near k = (0.49, 0.36, 0)", "distance_to_the_next_valence_band_eV": 0.0}, "structure": {"cell": {"a": 6.314, "b": 6.947, "c": 6.903, "beta": 113.52}, "sites": [["Hg", "2a", 0, 0, 0], ["Hg", "4e", 0.4188, 0.1388, 0.7643], ["O", "4e", 0.3283, 0.1039, 0.0625], ["Cl", "4e", 0.2161, 0.6234, 0.9523]], "relaxed_in": "r²SCAN", "starting_structure": "a calculated one from the Materials Project"}, "ground_state": {"method": "r²SCAN", "program": "dft", "energy_above_hull_meV_per_atom": 9, "magnetic_order": "none"}, "notes_on_the_results": {"notes": ["HSE06 puts the valence top at Γ, so the holes' masses may differ from these.", "With spin–orbit coupling the valence top is at Γ, so the holes' masses may differ from these.", "The gap of these bands, 0.57 eV, is well under HSE06's with spin–orbit coupling, 1.28, so a light band's mass is probably too light.", "The remaining notes are on the crystal's structure and ground state.", "Another structure of this formula, a measured one (COD 2106236) in space group P2_1/c too but with its atoms arranged differently, lies 8 meV per atom below the crystal.", "At its size, the gap in r²SCAN is typically 20 to 40% too narrow, by our tests, and can be under half the real one."], "on_the_method": {"known_error": "These bands' gap is far from HSE06's, which our tests don't cover, and a light band's mass can then be off by a factor of two or more."}}, "run_times": {"this_property": ["r²SCAN single point with band energies, 6 runs (14 atoms, 90 k-points): from 10 s (bands at 64 k-points) to 23 s (bands at 320 k-points) on 16 vCPUs (AMD EPYC), summing to 1.8 min.", "r²SCAN single point with band energies (14 atoms, 90 k-points, bands at 1 k-point): 14 s on 4 vCPUs (AMD EPYC).", "BoltzTraP2, band interpolation and Boltzmann transport (14 atoms, 5 bands, 775 irreducible k-points): 27 s on 4 vCPUs (Intel Xeon).", "Together these used 32 vCPU-minutes."]}}